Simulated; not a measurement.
{"title": "On bare bixbyite In₂O₃(111), BCl₃ converts the oxide: one In atom leaves with Cl ligands, and the rest of the reagent stays", "sort": "conversion", "process": "A model of a step in thermal atomic layer etching. Materials and reagents are varied systematically, so this pair needn't be a known or workable etch.", "surface": "bare bixbyite In₂O₃(111). The reacting atom is one of the top In atoms, chosen for its low coordination. It starts with 5 O as neighbours.", "notation": "Each energy is that of its equation's right side less the left, so it's negative where energy is released. What isn't in square brackets is a gas.", "series": [{"series": "On oxides, BCl₃ converts the oxide: a metal atom leaves with Cl ligands, and the rest of the reagent stays", "what_changes": "the surface", "here": "bare bixbyite In₂O₃(111)"}, {"series": "On the (111) face of a bixbyite oxide, BCl₃ converts the oxide: a metal atom leaves with Cl ligands, and the rest of the reagent stays", "what_changes": "the compound", "here": "In₂O₃"}, {"series": "On bare bixbyite In₂O₃(111), a reagent converts the oxide: one In atom leaves with Cl ligands, and the rest of the reagent stays", "what_changes": "the reagent", "here": "BCl₃"}, {"series": "On bare bixbyite In₂O₃(111), MCl₃ converts the oxide: one In atom leaves with Cl ligands, and the rest of the reagent stays", "what_changes": "the central atom M", "here": "B"}], "method": {"slab": "The slab was cut from the bulk crystal, with 3 trilayers, of which the lowest is held. Its back is bare and relaxed. For this record DFT relaxed all but the 40 held atoms of the slab's 120 (In₄₈O₇₂), in a periodic cell of 14.32 by 14.32 Å at 120° (1.78 nm²) that is 27.5 Å high.", "dft": "Plane-wave PAW DFT in our DFT code, with a cutoff of 570 eV (around which the plane waves fade out), the Γ point alone, Gaussian smearing of 0.02 eV and a dipole correction. Each gas is one molecule in a box, at the same cutoff. Structures were converged on r²SCAN+rVV10's own forces, to 0.03 eV/Å unless a doubt says otherwise, by our optimiser, in which a learned potential only chooses the next point. Each energy is then a single point with a search for lower electronic states, magnetic ones included. The values in HSE06-D3(BJ), rev-vdW-DF2, RPBE and ωB97M-V are such single points on r²SCAN+rVV10's structures, and not those methods' own minima or saddles. RPBE has no dispersion term, so can put a state that dispersion binds, as it does a large adsorbed molecule, far too high.", "search": "Each changed surface was searched with the potential PET-MAD-S 1.6, learned from r²SCAN without spin, with D3(BJ) added, in 432 relaxations from random starts, short hot dynamics, ligands placed anew and hops of anions. Only forms in which every ligand is whole and bonded to some metal atom or the new centre, and no other metal atom has moved by over 1.6 Å, were counted. Those counts include a deeper search, from new starts and with more moves of anions, for the surface with 1 B in place of its In atom. Molecules' shapes and spins were searched with the learned potential OrbMol-v2. DFT relaxed the lowest one or few of each, and its own lowest is given. A lower form may exist."}, "known_errors": ["This sort of step hasn't been checked against measurements on surfaces.", "A search with twice the effort and another seed led DFT to a form of one of the changed surfaces over 0.1 eV lower in 11 of 46 repeated cases (by up to 1.33 eV). Those repeats were made without any deeper search. On halides, slabs with 1.5 to 2.1 times the atoms changed 12 cases' energies by 0.076 eV on average (2.1% of their mean size), and by at most 0.22. VASP, on the same structures and where it found the same total moments, changed 26 cases' energies by 0.035 eV on average (1.3% of their mean size), and by at most 0.18. A finer k-mesh changed 24 cases' energies by 0.007 eV on average (0.2% of their mean size), and by at most 0.08.", "With two or more ligands on the atom, one search alone can miss a far lower form. ", "Molecules and crystals passed our check of the changes between like cases, against measured or tabulated enthalpies, which include the vibrations that these energies lack. r²SCAN+rVV10's mean errors, with their shares of the enthalpies' mean size, were 0.17 eV (5%) for 19 sublimations of halides, 0.10 eV (9%) for 13 gaseous dimers and adducts, 0.31 eV (33%) for 9 gas reactions that each exchange two to four F for Cl (half of it from InF₃ alone) and 0.33 eV (35%) for 4 reactions that form gaseous acetylacetonates. In the first two groups its values mostly lie above the enthalpies. On r²SCAN+rVV10's structures the four shares were 4, 8, 50 and 52% in HSE06-D3(BJ); 11, 10, 39 and 46% in rev-vdW-DF2; 43, 42, 41 and 53% in RPBE; 4, 5, 35 and 24% in ωB97M-V.", "Energies are electronic ones, extrapolated to no smearing, with no zero-point, thermal or entropy terms and no spin–orbit coupling. They hold for this slab and coverage, and the slab's size wasn't varied for this case.", "These are differences between minima. No barrier was calculated, nor any decomposition of the ligands, and each gas is the one written molecule, though some would condense or form larger ones.", "A conversion counts from the free reagent and the bare surface, so it includes the binding of all that stays. The merely adsorbed reagent may lie far lower, so a negative value doesn't show that the oxide is etched."], "values": [{"quantity": "energy of the conversion", "definition": "[the starting surface] + BCl₃ → [the surface with 1 B in place of its In atom] + InCl₃", "eV": {"r²SCAN+rVV10": 0.1, "HSE06-D3(BJ)": -0.03, "rev-vdW-DF2": -0.07, "RPBE": -0.33}, "agreement": "The 3 methods with dispersion disagree on the sign, and span 0.17 eV. RPBE, without dispersion, has the opposite sign to r²SCAN+rVV10."}], "states": {"about": "All of these are r²SCAN+rVV10's, unless a key names another method. An atom's number is its place in the cell, and a bonded neighbour is any atom within about 1.3 times the sum of the covalent radii. A slab's gap and edges are those of the whole thin slab at its k-points, surface states and underside included, so they aren't the material's own. Where a molecule has no bound empty level, its LUMO is a state of its box. The dipole is the whole cell's, and is positive where its positive end is on top. Numbers differ from state to state. Positions are those of the reacting atom, its ligands and their bonded neighbours, or of the atoms around a vacancy, with the vacuum along +z.", "each": [{"state": "the starting surface", "formula": "In₄₈O₇₂", "bonded_neighbours_Å": {"In107": "O116 2.10, O78 2.13, O109 2.13, O110 2.15, O89 2.30"}, "bonds_that_tie_it_to_the_surface_Å": {"In107": [2.1, 2.13, 2.13, 2.15, 2.3]}, "bader_charges_e": {"In107": 1.91}, "gap_eV": {"r²SCAN+rVV10": 1.42, "HSE06-D3(BJ)": 2.39}, "band_edges_from_the_vacuum_eV": {"r²SCAN+rVV10": {"highest_filled": -6.51, "lowest_empty": -5.09}, "HSE06-D3(BJ)": {"highest_filled": -7.19, "lowest_empty": -4.8}}, "dipole_e_Å": 0.0, "positions_Å": "O78 5.51 3.12 10.99; O89 3.23 4.23 12.35; In107 5.17 3.21 13.09; O109 6.97 2.15 13.48; O110 5.53 5.29 13.48; O116 3.66 1.83 13.58"}, {"state": "BCl₃", "formula": "BCl₃", "bonded_neighbours_Å": {"B1": "Cl4 1.74, Cl3 1.74, Cl2 1.74"}, "bader_charges_e": {"B1": 2.12, "Cl4": -0.71}}, {"state": "the surface with 1 B in place of its In atom", "formula": "In₄₇BO₇₂", "bonded_neighbours_Å": {"B120": "O115 1.35, O108 1.41, O78 1.43"}, "bonds_that_tie_it_to_the_surface_Å": {"B120": [1.35, 1.41, 1.43]}, "bader_charges_e": {"B120": 2.41}, "gap_eV": {"r²SCAN+rVV10": 0.98, "HSE06-D3(BJ)": 1.93}, "band_edges_from_the_vacuum_eV": {"r²SCAN+rVV10": {"highest_filled": -6.11, "lowest_empty": -5.13}, "HSE06-D3(BJ)": {"highest_filled": -6.78, "lowest_empty": -4.85}}, "dipole_e_Å": -0.13, "positions_Å": "O78 5.56 3.06 11.19; O108 6.75 2.15 13.09; O115 4.36 1.81 12.86; B120 5.52 2.40 12.46"}, {"state": "InCl₃", "formula": "InCl₃", "bonded_neighbours_Å": {"In1": "Cl2 2.30, Cl3 2.30, Cl4 2.30"}, "bader_charges_e": {"In1": 1.62, "Cl2": -0.54, "Cl3": -0.54, "Cl4": -0.54}, "homo_lumo_gap_eV": {"r²SCAN+rVV10": 4.79, "HSE06-D3(BJ)": 5.73}, "positions_Å": "In1 7.91 8.01 7.95; Cl2 7.73 6.33 9.51; Cl3 6.33 9.67 7.86; Cl4 9.68 8.03 6.49"}]}, "run_times": ["r²SCAN+rVV10 relaxation in our DFT code, with the learned potential PET-MAD choosing the steps, 2 runs (120 atoms): 43 to 77 s each on 16 vCPUs (AMD EPYC).", "r²SCAN+rVV10 single point in our DFT code, with a search for lower electronic states, 2 runs (120 atoms): 70 to 115 s each on 16 vCPUs (AMD EPYC).", "search for low forms with the learned potential PET-MAD and D3(BJ), 3 runs (120 to 122 atoms): 1,758 to 2,946 s each on 16 vCPUs (AMD EPYC).", "search for low forms with the learned potential PET-MAD and D3(BJ), 2 runs (120 to 122 atoms): 1,525 to 2,192 s each on 32 vCPUs (AMD EPYC).", "rev-vdW-DF2 single point in our DFT code, with a search for lower electronic states, 2 runs (120 atoms): 56 to 92 s each on 16 vCPUs (AMD EPYC).", "RPBE single point in our DFT code, with a search for lower electronic states, 2 runs (120 atoms): 35 to 76 s each on 16 vCPUs (AMD EPYC).", "HSE06-D3(BJ) single point in our DFT code, with a search for lower electronic states, 2 runs (120 atoms): 15 to 19 s each on one H100.", "ωB97M-V single point in our DFT code, with a search for lower electronic states (120 atoms): 31 s on one H200.", "search for a molecule's low forms with the learned potential OrbMol-v2, 2 runs (4 atoms): 10 to 12 s each on 8 vCPUs (AMD EPYC).", "r²SCAN+rVV10 relaxation of a molecule in our DFT code, with the learned potential OrbMol-v2 choosing the steps, 2 runs (4 atoms): 14 to 16 s each on 16 vCPUs (AMD EPYC).", "r²SCAN+rVV10 single point of a molecule in our DFT code, with a search for lower electronic states, 2 runs (4 atoms): 28 to 34 s each on 8 vCPUs (AMD EPYC).", "rev-vdW-DF2 single point of a molecule in our DFT code, with a search for lower electronic states, 2 runs (4 atoms): 20 to 21 s each on 8 vCPUs (AMD EPYC).", "RPBE single point of a molecule in our DFT code, with a search for lower electronic states, 2 runs (4 atoms): 10 to 15 s each on 8 vCPUs (AMD EPYC).", "HSE06-D3(BJ) single point of a molecule in our DFT code, with a search for lower electronic states, 2 runs (4 atoms): 23 to 27 s each on 8 vCPUs (AMD EPYC).", "ωB97M-V single point of a molecule in our DFT code, with a search for lower electronic states, 2 runs (4 atoms): 55 to 93 s each on 8 vCPUs (AMD EPYC)."]}